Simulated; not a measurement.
{"formula": "SbAs2Se6", "space_group": "C2/c", "property": "band gap", "method": {"name": "HSE06, without phonons or spin–orbit coupling, but for the values that name the coupling", "program": "dft", "known_error": "In our tests HSE06 closed several narrow gaps, of up to 0.3 eV, and an optical one of 0.75 eV. A zero can also be false where the real crystal has a lower symmetry."}, "notes": ["The calculation keeps the crystal's symmetry, so it could miss a gap that needs orbitals or charges to order, or atoms to pair."], "values": {"band_gap_eV": 0.0, "band_gap_with_spin_orbit_eV": 0.0}, "structure": {"cell": {"a": 13.82, "b": 10.721, "c": 7.001, "beta": 118.49}, "sites": [["Sb", "4e", 0, 0.0921, 0.25], ["As", "8f", 0.2069, 0.4232, 0.3963], ["Se", "8f", 0.0698, 0.4274, 0.6009], ["Se", "8f", 0.1339, 0.1008, 0.7018], ["Se", "8f", 0.1504, 0.2315, 0.1964]], "relaxed_in": "r²SCAN+rVV10", "starting_structure": "a calculated one from the Alexandria database"}, "ground_state": {"method": "r²SCAN+rVV10", "program": "dft", "energy_above_hull_meV_per_atom": 111, "band_gap_eV": 0.0, "band_gap_with_spin_orbit_eV": 0.0, "magnetic_order": "none"}, "notes_on_the_results": {"notes": ["When HSE06 is made self-consistent with spin–orbit coupling, there is still no gap."]}, "run_times": {"this_property": ["HSE06 single point with band energies (18 atoms, 36 k-points, bands at 9 k-points): 4.7 min on 32 vCPUs (AMD EPYC).", "r²SCAN+SOC single point with band energies (18 atoms, 75 k-points, with a search for the band edges over many further k-points): 1.8 min on 16 vCPUs (AMD EPYC).", "HSE06+SOC single point with band energies (18 atoms, 36 k-points, bands at 1 k-point): 1.7 h on 8 vCPUs (AMD EPYC).", "r²SCAN single point (18 atoms, 24 k-points): 16 s on 4 vCPUs (AMD EPYC).", "r²SCAN single point (18 atoms, 196 k-points): 20 s on 16 vCPUs (AMD EPYC).", "r²SCAN single point with band energies (18 atoms, 96 k-points, bands at 173 k-points): 35 s on 16 vCPUs (AMD EPYC).", "Together these used 17 vCPU-hours."]}}